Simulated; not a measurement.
{"formula": "InTaSe2", "space_group": "P-6m2", "property": "surface energy and work function", "of": {"face": "(1 0 -1 0)", "terminations": ["InSe2, with Ta at 0.99 Å beneath it as cut", "Ta, with InSe2 at 0.99 Å beneath it as cut"]}, "method": {"name": "r²SCAN on a slab", "program": "dft", "known_error": "In our r²SCAN tests, work functions were 0.2 eV too low on average and up to 0.7 (37 faces of 16 crystals), and five elements' mean surface energies within 21% of measurement; compounds' are untested."}, "notes": ["The surface stress is rough: in our test on one face of a metal, it went from 0.8 to 1.9 N/m with the mesh and the thickness.", "The cut breaks 6.2 In–In (3.43 Å), 6.2 Ta–Se (2.59 Å) and 6.2 Ta–Ta (3.43 Å) bonds per nm², for the two new faces together.", "The slab's two sides differ, so its energy and stress are their means, and any pair of numbers is in the order of the terminations.", "The slab is bare and stoichiometric. A learned potential (PET-OMat) chose its cut and starting positions, from which r²SCAN relaxed it, with its middle held. A reconstruction may have been missed, and no other thickness was tried.", "The values leave out spin–orbit coupling."], "caution": "Some of these results are doubtful; see the notes after them.", "structure": {"cell": {"a": 3.435, "c": 9.345}, "sites": [["In", "1a", 0, 0, 0], ["Ta", "1d", "1/3", "2/3", 0.5], ["Se", "2g", 0, 0, 0.3225]], "relaxed_in": "r²SCAN", "starting_structure": "a calculated one from the Materials Project", "slab": {"atoms": 40, "thickness_A": 14.9, "surface_cell": {"a": 6.87, "b": 9.96, "gamma": 69.8}}}, "values": {"mean_surface_energy_J_per_m2": 0.71, "work_function_eV": [5.18, 4.46], "mean_tensile_surface_stress_averaged_over_directions_N_per_m": 1.0, "outer_atoms_move_out_from_slab_middle_A": [{"In": -0.72, "Se": {"least": 0.12, "greatest": 0.25}}, {"Ta": -0.52}]}, "ground_state": {"method": "r²SCAN", "program": "dft", "energy_above_hull_meV_per_atom": 0, "magnetic_order": "none"}, "notes_on_the_results": {"notes": ["Relaxing doubles the face's cell.", "It moves Se atoms by up to 1.8 Å, so the values are of a face that has rearranged, and may no longer end as it was cut.", "Another cut of this face gives 0.7 J/m², as the mean of its two sides."]}, "run_times": {"this_property": ["The learned potential PET-OMat, first guess at the structure, which DFT may not use (4 atoms): 10 s on 4 vCPUs (AMD EPYC).", "The learned potential PET-OMat, screening and relaxations of candidate slabs, 3 runs (at most 112 atoms): from 46 s (1 face) to 2.0 min (12 faces) on 16 vCPUs (Intel Xeon), summing to 4.0 min.", "r²SCAN relaxation in a fixed cell (8 atoms, 121 k-points, cell with vacuum, 4 steps): 20 s on 4 vCPUs (AMD EPYC).", "r²SCAN relaxation in a fixed cell, 4 runs (cell with vacuum): from 91 s (24 atoms, 44 k-points, 6 steps) to 3.9 min (40 atoms, 24 k-points, 10 steps) on 16 vCPUs (AMD EPYC), summing to 11 min.", "r²SCAN single point, 2 runs: 19 s (8 atoms, 256 k-points, cell with vacuum) and 84 s (4 atoms, 2,208 k-points) on 4 vCPUs (AMD EPYC).", "r²SCAN single point, 7 runs: from 29 s (8 atoms, 1,056 k-points) to 2.6 min (48 atoms, 48 k-points, cell with vacuum) on 16 vCPUs (AMD EPYC), summing to 9.5 min.", "r²SCAN single point (4 atoms, 1,792 k-points): 18 s on 4 vCPUs (AMD EPYC).", "Together these used 6.7 vCPU-hours.", "These runs were for 5 cuts of its faces together."]}}